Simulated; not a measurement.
{"formula": "KB21H18", "space_group": "C2", "property": "dielectric response", "method": {"name": "r²SCAN perturbation theory, at 0 K", "program": "dft", "known_error": "In our tests against measurements, in r²SCAN, electronic permittivities of main-group and closed-shell compounds were typically 4% too high (65 crystals), and static ones under 20 were 4% off (85, mostly measured at room temperature)."}, "notes": ["Harmonic stretches of bonds to H lie several per cent above the real ones.", "The indices and the reflectance, at normal incidence, hold well below the gap and above the vibrations, and the polarisability is by Clausius and Mossotti's relation. A single permittivity is a mean over directions, and the single index and the reflectance follow from the mean electronic permittivity. The principal indices are listed lowest first, and the birefringence is their spread.", "Tensors have x along a and y in the plane of a and b, and a Born tensor is that of the atom at its site's listed position, with a row for each direction of the field. An element's sites are numbered in the structure's order.", "The listed frequencies are harmonic, at Γ and transverse, with each degenerate set given once. Stability away from Γ wasn't calculated.", "The static permittivity is for a cell that keeps its shape, so it leaves out any part from a piezoelectric strain.", "The remaining notes are on the crystal's structure and ground state.", "The gap in r²SCAN is typically 20 to 30% too narrow, by our tests."], "caution": "Some of these results are doubtful; see the notes after them.", "values": {"static_permittivity": 4.68, "electronic_permittivity": 2.98, "ionic_permittivity": 1.7, "refractive_index": 1.73, "principal_refractive_indices": [1.673, 1.687, 1.816], "birefringence": 0.144, "reflectance_below_the_gap": 0.071, "electronic_polarisability_Å3_per_formula_unit": 35.8, "static_permittivity_tensor": [[3.92, 0, 0.74], [0, 4.36, 0], [0.74, 0, 5.75]], "electronic_permittivity_tensor": [[2.83, 0, 0.12], [0, 2.85, 0], [0.12, 0, 3.27]], "born_charges_e": [{"site": "K1", "mean": 1.38, "tensor": [[1.5, 0, 0.05], [0, 1.04, 0], [0.05, 0, 1.6]]}, {"site": "K2", "mean": 1.42, "tensor": [[1.14, 0, 0.1], [0, 1.51, 0], [0.14, 0, 1.63]]}, {"site": "B1", "mean": 0.42, "tensor": [[0.62, -0.05, -0.19], [-0.12, 0.23, 0.02], [0.23, -0.07, 0.41]]}, {"site": "B2", "mean": 0.11, "tensor": [[0.17, -0.06, 0.21], [-0.06, -0.04, -0.07], [0.14, -0.05, 0.2]]}, {"site": "B3", "mean": -0.05, "tensor": [[0.04, 0.35, 0.13], [0.38, 0.06, 0.1], [0.14, 0.11, -0.25]]}, {"site": "B4", "mean": 0.43, "tensor": [[0.59, -0.09, 0.14], [-0.05, 0.2, -0.06], [-0.26, -0.01, 0.5]]}, {"site": "B5", "mean": -0.05, "tensor": [[-0.22, -0.23, -0.01], [-0.26, 0.36, 0.02], [-0.03, 0.03, -0.3]]}, {"site": "B6", "mean": -0.25, "tensor": [[-0.31, 0.16, 0.07], [0.19, -0.29, -0.07], [0.05, -0.05, -0.16]]}, {"site": "B7", "mean": -0.04, "tensor": [[-0.05, 0.35, -0.09], [0.36, 0.16, -0.14], [-0.07, -0.09, -0.25]]}, {"site": "B8", "mean": 0.15, "tensor": [[-0.04, -0.01, 0.03], [-0.01, 0.04, 0.18], [0.02, 0.08, 0.45]]}, {"site": "B9", "mean": -0.24, "tensor": [[-0.44, -0.11, 0.03], [-0.1, -0.16, 0], [0.04, -0.01, -0.14]]}, {"site": "B10", "mean": 0.14, "tensor": [[0.04, 0.02, -0.14], [-0.02, -0.05, 0.02], [-0.09, -0.07, 0.42]]}, {"site": "B11", "mean": -0.05, "tensor": [[0.45, 0.15, -0.01], [0.19, -0.28, 0.02], [-0.03, -0.01, -0.31]]}, {"site": "B12", "mean": 0.13, "tensor": [[-0.02, 0.07, -0.05], [0.08, 0.12, -0.21], [-0.03, -0.14, 0.29]]}, {"site": "B13", "mean": -0.06, "tensor": [[-0.28, -0.15, -0.06], [-0.14, 0.24, 0.3], [-0.06, 0.33, -0.13]]}, {"site": "B14", "mean": 0.42, "tensor": [[0.24, -0.08, 0.09], [-0.16, 0.53, -0.1], [-0.05, 0.23, 0.49]]}, {"site": "B15", "mean": 0.44, "tensor": [[0.41, -0.24, -0.05], [-0.14, 0.44, 0.14], [0.2, -0.13, 0.45]]}, {"site": "B16", "mean": 0.12, "tensor": [[0.05, -0.07, 0.18], [-0.1, 0, -0.1], [0.14, -0.04, 0.31]]}, {"site": "B17", "mean": 0.42, "tensor": [[0.26, -0.17, -0.03], [-0.11, 0.58, 0.19], [0.1, -0.23, 0.41]]}, {"site": "B18", "mean": 0.41, "tensor": [[0.34, 0.11, 0.15], [0.26, 0.47, 0.07], [-0.1, -0.22, 0.42]]}, {"site": "B19", "mean": -0.01, "tensor": [[0.39, 0.1, -0.34], [0.1, -0.3, -0.03], [-0.33, -0.04, -0.12]]}, {"site": "B20", "mean": 0.12, "tensor": [[-0.02, 0.11, 0.09], [0.1, 0.18, 0.2], [0.04, 0.13, 0.2]]}, {"site": "B21", "mean": -0.25, "tensor": [[-0.14, 0.07, 0], [0.07, -0.47, 0.08], [0.01, 0.06, -0.15]]}, {"site": "H1", "mean": -0.23, "tensor": [[-0.21, 0.18, -0.1], [0.18, -0.29, 0.09], [-0.1, 0.09, -0.18]]}, {"site": "H2", "mean": -0.19, "tensor": [[-0.3, -0.05, 0.07], [-0.05, -0.08, 0.02], [0.09, 0.02, -0.2]]}, {"site": "H3", "mean": -0.2, "tensor": [[-0.22, -0.08, -0.16], [-0.07, -0.13, -0.09], [-0.15, -0.11, -0.25]]}, {"site": "H4", "mean": -0.16, "tensor": [[-0.23, -0.02, -0.01], [-0.01, -0.07, -0.02], [-0.01, -0.02, -0.17]]}, {"site": "H5", "mean": -0.21, "tensor": [[-0.1, 0.13, -0.02], [0.14, -0.38, 0.02], [-0.02, 0.03, -0.14]]}, {"site": "H6", "mean": -0.2, "tensor": [[-0.17, -0.15, 0.04], [-0.17, -0.28, 0.09], [0.04, 0.08, -0.15]]}, {"site": "H7", "mean": -0.21, "tensor": [[-0.44, -0.08, -0.04], [-0.09, -0.07, -0.02], [-0.05, -0.02, -0.14]]}, {"site": "H8", "mean": -0.24, "tensor": [[-0.15, 0.01, 0.13], [0.03, -0.09, -0.05], [0.15, 0, -0.47]]}, {"site": "H9", "mean": -0.24, "tensor": [[-0.07, -0.02, -0.04], [-0.02, -0.18, -0.16], [-0.04, -0.15, -0.47]]}, {"site": "H10", "mean": -0.22, "tensor": [[-0.11, 0.11, 0.05], [0.11, -0.32, -0.16], [0.07, -0.19, -0.23]]}, {"site": "H11", "mean": -0.23, "tensor": [[-0.22, 0.02, -0.19], [0.04, -0.09, 0.05], [-0.21, 0.02, -0.38]]}, {"site": "H12", "mean": -0.16, "tensor": [[-0.14, 0.08, -0.03], [0.09, -0.18, 0], [-0.03, 0, -0.16]]}, {"site": "H13", "mean": -0.28, "tensor": [[-0.51, -0.05, 0.22], [-0.05, -0.07, 0.02], [0.23, 0.01, -0.26]]}, {"site": "H14", "mean": -0.24, "tensor": [[-0.09, -0.01, 0.01], [-0.01, -0.25, 0.19], [0, 0.21, -0.38]]}, {"site": "H15", "mean": -0.21, "tensor": [[-0.16, -0.09, -0.11], [-0.09, -0.2, -0.14], [-0.11, -0.13, -0.26]]}, {"site": "H16", "mean": -0.16, "tensor": [[-0.11, 0.07, -0.02], [0.1, -0.2, -0.02], [-0.01, -0.03, -0.16]]}, {"site": "H17", "mean": -0.17, "tensor": [[-0.09, 0.05, -0.01], [0.06, -0.23, -0.07], [0, -0.07, -0.18]]}, {"site": "H18", "mean": -0.16, "tensor": [[-0.1, -0.08, 0], [-0.06, -0.21, 0], [-0.01, -0.01, -0.17]]}], "infrared_active_frequencies_cm-1": [34, 36, 45, 46, 60, 64, 68, 71, 78, 82, 84, 85, 102, 111, 118, 179, 180, 258, 259, 263, 264, 340, 340, 344, 344, 357, 363, 471, 471, 471, 472, 503, 503, 504, 504, 532, 532, 533, 533, 557, 558, 569, 569, 569, 569, 571, 572, 575, 576, 580, 580, 581, 582, 588, 588, 590, 590, 601, 601, 611, 613, 627, 627, 635, 635, 636, 637, 675, 677, 679, 679, 686, 686, 689, 689, 694, 694, 708, 708, 709, 710, 710, 710, 712, 712, 739, 740, 740, 741, 745, 746, 749, 750, 751, 751, 753, 754, 758, 758, 762, 762, 777, 777, 779, 780, 783, 784, 785, 786, 790, 792, 792, 793, 794, 796, 797, 797, 798, 798, 799, 802, 823, 823, 827, 827, 829, 832, 837, 837, 838, 839, 853, 853, 897, 897, 900, 900, 908, 909, 912, 912, 913, 913, 916, 916, 918, 919, 922, 922, 923, 923, 927, 928, 929, 930, 930, 931, 939, 939, 942, 943, 944, 945, 948, 948, 951, 951, 952, 952, 953, 953, 955, 957, 957, 957, 964, 967, 969, 970, 975, 976, 982, 983, 1002, 1003, 1020, 1024, 1027, 1028, 1031, 1032, 1035, 1035, 1037, 1038, 1065, 1065, 1072, 1072, 1090, 1090, 2601, 2605, 2606, 2608, 2612, 2612, 2612, 2612, 2619, 2620, 2622, 2622, 2629, 2629, 2632, 2633, 2634, 2635, 2645, 2646, 2649, 2653, 2653, 2654, 2691, 2691, 2710, 2710, 2725, 2725, 2746, 2746, 2751, 2751, 2754, 2754], "permittivity_that_each_adds": [0.0, 0.01, 0.06, 0.01, 0.64, 0.01, 0.44, 0.0, 0.21, 0.05, 0.0, 0.04, 0.09, 0.0, 0.02, 0.0, 0.0, 0.0, 0.0, 0.0, 0.0, 0.0, 0.0, 0.0, 0.0, 0.0, 0.0, 0.0, 0.0, 0.0, 0.0, 0.0, 0.0, 0.0, 0.0, 0.0, 0.0, 0.0, 0.0, 0.01, 0.0, 0.0, 0.0, 0.0, 0.0, 0.0, 0.0, 0.0, 0.0, 0.0, 0.0, 0.0, 0.0, 0.0, 0.0, 0.0, 0.0, 0.0, 0.0, 0.01, 0.0, 0.0, 0.0, 0.0, 0.0, 0.0, 0.0, 0.0, 0.0, 0.0, 0.0, 0.0, 0.0, 0.0, 0.0, 0.0, 0.0, 0.0, 0.0, 0.0, 0.0, 0.0, 0.0, 0.0, 0.0, 0.0, 0.0, 0.0, 0.0, 0.0, 0.0, 0.0, 0.0, 0.0, 0.0, 0.0, 0.0, 0.0, 0.0, 0.0, 0.0, 0.0, 0.0, 0.0, 0.0, 0.0, 0.0, 0.0, 0.0, 0.0, 0.0, 0.0, 0.0, 0.0, 0.0, 0.0, 0.0, 0.0, 0.0, 0.0, 0.0, 0.0, 0.0, 0.0, 0.0, 0.0, 0.0, 0.0, 0.0, 0.0, 0.0, 0.0, 0.0, 0.0, 0.0, 0.0, 0.0, 0.0, 0.0, 0.0, 0.0, 0.0, 0.0, 0.0, 0.0, 0.0, 0.0, 0.0, 0.0, 0.0, 0.0, 0.0, 0.0, 0.0, 0.0, 0.0, 0.0, 0.0, 0.0, 0.0, 0.0, 0.0, 0.0, 0.0, 0.0, 0.0, 0.0, 0.0, 0.0, 0.0, 0.0, 0.0, 0.0, 0.0, 0.0, 0.0, 0.0, 0.0, 0.0, 0.0, 0.0, 0.0, 0.0, 0.0, 0.0, 0.01, 0.0, 0.0, 0.0, 0.0, 0.0, 0.0, 0.0, 0.0, 0.0, 0.0, 0.0, 0.0, 0.0, 0.0, 0.0, 0.0, 0.0, 0.0, 0.0, 0.0, 0.0, 0.0, 0.0, 0.0, 0.0, 0.0, 0.0, 0.0, 0.0, 0.0, 0.0, 0.0, 0.0, 0.0, 0.0, 0.0, 0.0, 0.0, 0.0, 0.0, 0.0, 0.0, 0.0, 0.0, 0.0, 0.0, 0.0, 0.0, 0.0, 0.0, 0.0], "other_optical_frequencies_cm-1": [], "highest_polar_longitudinal_frequency_cm-1": 2755}, "structure": {"cell": {"a": 12.555, "b": 7.132, "c": 16.903, "beta": 95.56}, "sites": [["K", "2a", 0, -0.03, 0], ["K", "2b", 0, 0.2034, 0.5], ["B", "4c", 0.0197, 0.7564, 0.7096], ["B", "4c", 0.0359, 0.7834, 0.6093], ["B", "4c", 0.0477, 0.5541, 0.6532], ["B", "4c", 0.0717, 0.6978, 0.8393], ["B", "4c", 0.0984, 0.9474, 0.6796], ["B", "4c", 0.1187, 0.5752, 0.75], ["B", "4c", 0.1231, 0.465, 0.8456], ["B", "4c", 0.1332, 0.6286, 0.5805], ["B", "4c", 0.1513, 0.8218, 0.7663], ["B", "4c", 0.1606, 0.6372, 0.9205], ["B", "4c", 0.1632, 0.0997, 0.1755], ["B", "4c", 0.164, 0.8659, 0.5963], ["B", "4c", 0.1764, 0.8574, 0.8714], ["B", "4c", 0.1863, 0.494, 0.6608], ["B", "4c", 0.2087, 0.3362, 0.1821], ["B", "4c", 0.2104, 0.218, 0.0921], ["B", "4c", 0.2363, 0.4323, 0.791], ["B", "4c", 0.2382, 0.8984, 0.6876], ["B", "4c", 0.2402, 0.1916, 0.3678], ["B", "4c", 0.2425, 0.9818, 0.108], ["B", "4c", 0.2478, 0.1609, 0.2632], ["H", "4c", 0.0192, 0.4369, 0.3597], ["H", "4c", 0.018, 0.7298, 0.15], ["H", "4c", 0.0425, 0.8267, 0.4316], ["H", "4c", 0.0656, 0.7806, 0.2692], ["H", "4c", 0.067, 0.1039, 0.6845], ["H", "4c", 0.0658, 0.3371, 0.8565], ["H", "4c", 0.071, 0.0657, 0.1788], ["H", "4c", 0.1246, 0.629, 0.983], ["H", "4c", 0.1292, 0.5558, 0.5168], ["H", "4c", 0.1576, 0.005, 0.9], ["H", "4c", 0.1495, 0.2735, 0.0388], ["H", "4c", 0.1489, 0.4618, 0.1866], ["H", "4c", 0.1575, 0.1683, 0.3954], ["H", "4c", 0.1835, 0.9703, 0.5445], ["H", "4c", 0.2057, 0.8576, 0.0672], ["H", "4c", 0.1979, 0.5192, 0.3059], ["H", "4c", 0.2153, 0.3404, 0.6489], ["H", "4c", 0.2415, 0.7826, 0.2313]], "relaxed_in": "r²SCAN", "starting_structure": "a measured one from the Crystallography Open Database"}, "ground_state": {"method": "r²SCAN", "program": "dft", "energy_above_hull_meV_per_atom": 0, "magnetic_order": "none"}, "notes_on_the_results": {"notes": ["Of the 1.70 that the ions add to the mean permittivity, 0.64 comes from the vibration at 60 cm⁻¹ (kinetic energy 75% K and 22% B), 0.44 from that at 68 cm⁻¹ (81% K and 17% B) and 0.21 from that at 78 cm⁻¹ (78% K and 19% B). The polar vibrations' mean frequency, weighted by what each adds and taken over inverse squares, is 69 cm⁻¹. That leaves out those under 60 cm⁻¹, which together add only 0.08.", "The lowest optical vibration's kinetic energy is 73% B, 17% K and 10% H, and the highest one's 91% H.", "The lowest vibration at Γ, at 34 cm⁻¹, is too near zero to tell whether the crystal would distort."]}, "run_times": {"this_property": ["r²SCAN DFPT Γ-point phonons, permittivity and Born charges with their ground state (80 atoms, 15 k-points, further k-points of its own for the field's response): 6.6 min on 16 vCPUs (Intel Xeon)."]}}